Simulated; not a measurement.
{"formula": "TlCu2SnBr8", "space_group": "P-1", "property": "magnetic ground state among collinear orders", "method": {"name": "r²SCAN+rVV10", "program": "dft", "known_error": "On insulators without a U in our tests, it told rightly whether a magnet has a net moment or is an antiferromagnet in 124 of 135, missed measured ordered moments by 0.4 μB on average, and gave an order to 9 of 22 that really have none. Its competing phases and elements may have used any of our builds. Put on one zero, their energies agreed within 0.13 meV per atom in nine of ten, but about one magnetic run in fifty ended in another state."}, "notes": ["The moments are spins alone, and a site's is that within a sphere whose radius is about 0.4 of its atom's shortest bond.", "A label such as Br4 counts that element's sites, in the structure's order.", "The values with spin–orbit coupling rest on a further run, with no atom moved and the spins started along c. All the others leave it out.", "r²SCAN binds monovalent Cu in halides too weakly against divalent Cu and the metal, by 0.3 to 0.5 eV for each Cu atom in our tests against measurement. So it makes the real CuCl, CuBr and CuI unstable, and halides with less Cu too stable."], "caution": "Some of these results are doubtful; see the notes after them.", "values": {"magnetic_order": "antiferromagnetic", "kind_of_order_is_decided_in_this_method": true, "net_moment_μB_per_formula_unit": 0.0, "site_moments_μB": {"Cu": [0.29, -0.29], "Br4": [0.08, -0.08]}, "with_spin_orbit": {"sizes_of_spin_moments_μB": {"Cu": 0.29}}, "without_it_on_the_same_k_points": {"sizes_of_spin_moments_μB": {"Cu": 0.29}}, "list_of_orders": [{"order": "the ground state's order (spins opposed in none of the Cu–Cu pairs at 3.13 Å, none at 5.59 Å, all at 6.95 Å, none at 7.00 Å and all at 7.49 Å)", "energy_meV_per_magnetic_atom": -10.1}, {"order": "spins opposed in none of the Cu–Cu pairs at 3.13 Å, none at 5.59 Å, all at 6.95 Å, all at 7.00 Å and none at 7.49 Å", "energy_meV_per_magnetic_atom": -9.8}, {"order": "spins opposed in none of the Cu–Cu pairs at 3.13 Å, all at 5.59 Å, all at 6.95 Å, half at 7.00 Å and none at 7.49 Å", "energy_meV_per_magnetic_atom": -9.8}, {"order": "spins opposed in none of the Cu–Cu pairs at 3.13 Å, all at 5.59 Å, all at 6.95 Å, half at 7.00 Å and all at 7.49 Å", "energy_meV_per_magnetic_atom": -9.7}, {"order": "parallel spins", "energy_meV_per_magnetic_atom": 0}, {"order": "spins opposed in all of the Cu–Cu pairs at 3.13 Å, all at 5.59 Å, all at 6.95 Å, all at 7.00 Å and none at 7.49 Å", "energy_meV_per_magnetic_atom": 38}]}, "structure": {"cell": {"a": 6.44, "b": 6.902, "c": 9.165, "alpha": 113.62, "beta": 96.96, "gamma": 94.66}, "sites": [["Tl", "1a", 0, 0, 0], ["Cu", "2i", 0.3431, 0.3785, 0.8378], ["Sn", "1b", 0, 0, 0.5], ["Br", "2i", 0.0564, 0.7011, 0.213], ["Br", "2i", 0.1648, 0.786, 0.6459], ["Br", "2i", 0.3679, 0.238, 0.5531], ["Br", "2i", 0.5216, 0.7357, 0.9621]], "relaxed_in": "r²SCAN+rVV10", "starting_structure": "a calculated one from the Alexandria database"}, "ground_state": {"method": "r²SCAN+rVV10", "program": "dft", "energy_above_hull_meV_per_atom": 54}, "notes_on_the_results": {"notes": ["By their coarse meshes of k-points, the list's energies can be several meV off.", "The crystal's relaxation moved far from the starting structure.", "Spins are parallel out to 6.44 Å, and opposed in all of the Cu–Cu pairs at 6.90 Å and in none at 6.97 Å. The spins form alternating (0 1 −1) layers, 6.4 Å apart.", "This is the lowest state found from 22 collinear starts. The list's distances and energies, per Cu, are from rougher runs with fewer k-points, on the structure relaxed from parallel spins. With the two compared states relaxed and with the full k-points, this state lies 12.0 meV per Cu below parallel spins. The list leaves out further states, from +0.3 up. In the list, the state at +38 is a metal.", "In r²SCAN+rVV10, a gap as narrow as this crystal's is often half the real one, or less."]}}